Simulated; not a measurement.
{"formula": "Sr2IrAl", "space_group": "R3m", "property": "Bader charges", "method": {"name": "r²SCAN+rVV10, with Bader's analysis of the density", "program": "our DFT code", "known_error": "In our tests on over 100 crystals, our DFT code's and VASP's mean charges of an element differed by 0.01 e in the median, and by about 0.3 e at most, in perchlorates, where our DFT code's match a calculation with all the electrons."}, "notes": ["Sites are numbered by element in the order of the structure's list, and are given only where an element's atoms differ by 0.05 e or more.", "A Bader charge is not an oxidation state: in a salt it's usually smaller, and in an alloy it also counts how the atoms share the space.", "Our own script averages the atoms' charges, and gives any maximum of the density on a bond between two like atoms of a non-metal or metalloid to those atoms.", "Electrons between the atoms, as in an electride, count as an atom's unless the density has a maximum there.", "The values leave out spin–orbit coupling."], "values": {"mean_charges_e": {"Sr": 0.94, "Ir": -3.26, "Al": 1.37}, "charges_of_unlike_sites_e": {"Sr1": 0.91, "Sr2": 0.98}, "mean_basin_volumes_Å3": {"Sr": 36.0, "Ir": 45.4, "Al": 13.1}}, "structure": {"cell": {"a": 4.265, "c": 24.862}, "sites": [["Sr", "3a", 0, 0, 0], ["Sr", "3a", 0, 0, 0.1732], ["Ir", "3a", 0, 0, 0.4197], ["Al", "3a", 0, 0, 0.7533]], "relaxed_in": "r²SCAN+rVV10", "starting_structure": "a calculated one from the Alexandria database"}, "ground_state": {"method": "r²SCAN+rVV10", "program": "our DFT code", "energy_above_hull_meV_per_atom": 58, "magnetic_order": "none"}, "run_times": {"this_property": ["Our DFT code, r²SCAN+rVV10 single point with Bader charges (4 atoms, 2,048 k-points): 37 s on 4 vCPUs (AMD EPYC)."]}}